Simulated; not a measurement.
{"formula": "ScMoSi", "space_group": "Pnma", "property": "optical response and colour of a metal", "method": {"name": "r²SCAN", "program": "dft", "known_error": "In our tests on 21 metals, its reflectance near 633 nm missed the measured one by 4 percentage points in the median, but by 19 to 28 in copper, TiN and AuAl₂, and in an earlier test by 38 in VN."}, "notes": ["The spectrum is that of independent particles, without local fields or spin–orbit coupling. The free electrons' damping isn't calculated, but taken as 0.1 eV. The transitions between bands are smeared by 0.1 eV, and their lifetimes, which would smooth peaks and dips, are left out.", "A reflectance is a flat surface's at normal incidence, and the colour is that of its mirror reflection in daylight. They and ε are means over polarisations. The film is free-standing and has that mean ε, and the sunlight is AM1.5G. The sphere is far smaller than the wavelength, and a value for a range is a mean over photon energy.", "The lowest plasmon is taken as the first energy at which ε₁ rises through zero with an ε₂ under 2, or under 5 if that zero is sharp. The strongest peak of energy loss can lie far higher. Over 8 eV ε₁ often grazes zero, so the plasmon can be many eV wide, and another zero could have counted. Its energy hasn't been tested against measurement."], "values": {"unscreened_plasma_energy_of_free_electrons_eV": 2.92, "least_unscreened_plasma_energy_over_polarisations_eV": 2.35, "polarisation_of_plasmon_and_onset": "along b", "lowest_plasmon_eV": 18.39, "interband_onset_eV": null, "reflectance_percent": {"450 nm": 52, "550 nm": 51, "633 nm": 54, "650 nm": 53}, "permittivity_at_633_nm": {"ε1": 6.8, "ε2": 25}, "interband_ε2": {"0.5 eV": 33, "0.75 eV": 25, "1 eV": 28, "1.25 eV": 27, "1.5 eV": 24, "2 eV": 24, "3 eV": 18, "5 eV": 8.0}, "colour_CIELAB": {"L*": 77, "a*": 1, "b*": 0, "C*": 1}, "sunlight_absorbed_by_an_opaque_piece_percent": 47, "daylight_through_a_10_nm_film_percent": 20, "width_of_hyperbolic_range_eV": 0.0, "absorption_of_a_small_sphere_in_water_um2_per_um3": {"400 to 700 nm": 12, "700 to 1350 nm": 4.2}, "mean_interband_ε2_from_800_to_2500_nm": 26}, "structure": {"cell": {"a": 7.044, "b": 3.514, "c": 8.182}, "sites": [["Sc", "4c", 0.0442, 0.25, 0.1656], ["Mo", "4c", 0.1253, 0.25, 0.5588], ["Si", "4c", 0.2571, 0.25, 0.8627]], "relaxed_in": "r²SCAN", "starting_structure": "a calculated one from the Open Quantum Materials Database"}, "ground_state": {"method": "r²SCAN", "program": "dft", "energy_above_hull_meV_per_atom": 0, "magnetic_order": "none"}, "notes_on_the_results": {"notes": ["The free electrons' plasma energy is 2.92 eV (2.3 along a, 3.4 along b and 2.9 along c). The plasmon is given for light polarised along b, where the crystal conducts best. That polarisation's ε₁ first rises through zero at 0.63 eV, but with an ε₂ of 24 that is too damped to count as a plasmon. The lowest zero that is sharp, or has little loss, is the plasmon at 18.39 eV.", "For light polarised along b, the ε₂ of the transitions between bands is already over 1 at 0.3 eV, the lowest energy that is looked at, so no onset is given. A clear window, in which it stays under 1 just above the plasmon, is looked for only where the plasmon lies under 5 eV.", "At 633 nm, depending on the polarisation, it reflects 56% along a, 52% along b and 52% along c, a contrast of 3 points by the unrounded values.", "The absorption of a small sphere of it in water has no strong, clear peak between 0.5 and 5 eV, but rises to 66 μm² per μm³ by 5 eV. The sphere's plasmon needs ε₁ near −3.5 and a small ε₂.", "From 2.47 eV to 4.12 eV, ε₁ is negative for one polarisation and positive for another, and that is the widest of several such stretches. But to count as hyperbolic it has to be larger in size than ε₂ in both, and no such range is 0.05 eV wide. Within that stretch it comes nearest at 2.88 eV, where ε is −3.1 + 17i along a, 1.9 + 22i along b and 3.3 + 19i along c."]}, "run_times": {"this_property": ["r²SCAN single point with independent-particle optics (12 atoms, 288 k-points, 101 empty bands): 36 min on 4 vCPUs (AMD EPYC)."]}}